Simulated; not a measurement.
{"formula": "AlN", "space_group": "Fm-3m", "property": "doping limits", "method": {"name": "r²SCAN supercells of the charged native defects, at one k-point, corrected for their size, and set against HSE06's band edges", "program": "VASP 6.6.1, with our DFT code for the band edges and the permittivity, and pydefect 0.10.1 for the correction", "known_error": "Where two crystals' limits differed by 0.75 eV or more, the one with the lower value had reached the higher measured carrier density in 26 of 26 p-type pairs, mostly against three oxides, and 36 of 47 n-type ones, and in wide gaps the limits can be too hopeful by 0.7 eV or more."}, "notes": ["The limits are from vacancies of Al and N; interstitial Al and N; the antisites N on Al and Al on N. Net charges are in brackets, with any spin. With its electrons paired, each is taken at its usual charges, or, if it has none, at growing charges of both signs, up to one that is too great for it, and beyond 4 only as far as its ions' full charges lead. Unpaired electrons are tried where one of those states has a level for them. A listed state needn't be the defect's stable one anywhere in the gap, and at a high charge may include carriers that the host traps beside it. The supercell has 78 atoms, and its images lie 9.5 Å apart. There, at one mean-value k-point, away from Γ, VASP relaxed 61 defect structures with PBEsol, and then, with r²SCAN, each defect's best at each charge that it held. A relaxation stops, often at its first step in the second functional, once it is predicted to gain under 4 meV more in the first or 8 meV in the second, and that gain is counted. One that runs out of steps may have up to 50 meV left. The size correction (after Kumagai and Oba) uses a static permittivity of 17.9.", "A limit is the Fermi level at which the first of these native defects costs nothing, and says nothing of whether a dopant dissolves or is shallow.", "The remaining notes are on the crystal's structure and ground state.", "A real form can lie above another if it is made at high pressure or temperature. DFT can also misrank two forms, as r²SCAN puts rutile above anatase, and hcp Co above bcc.", "The gap in r²SCAN is typically 20 to 30% too narrow, by our tests."], "caution": "The crystal's structure or ground state is in some doubt; see the notes after the results.", "structure": {"cell": {"a": 4.038}, "sites": [["Al", "4a", 0, 0, 0], ["N", "4b", 0.5, 0.5, 0.5]], "relaxed_in": "r²SCAN", "starting_structure": "a calculated one from the Materials Project"}, "values": {"host_band_gap_eV": 6.06, "p_type_limit_above_valence_band_eV": 0.38, "n_type_limit_below_conduction_band_eV": 2.28, "growth_for_these_limits": "the best for each doping"}, "ground_state": {"method": "r²SCAN", "program": "our DFT code", "energy_above_hull_meV_per_atom": 169, "magnetic_order": "none"}, "notes_on_the_results": {"notes": ["Aligned by the mean electrostatic potential, HSE06's valence-band top lies 0.67 eV below r²SCAN's, and its conduction-band bottom 0.14 eV below r²SCAN's, whose gap is 5.53 eV with the supercell's settings. The chemical potentials are bounded by the crystal's competing phases, calculated in our DFT code with r²SCAN at 0 K, and by N₂ at 1000 K and 1 bar, with free energies from CODATA and the NIST-JANAF tables. Any lower form of its own formula is ignored.", "p-type limit: 0.38 eV, counted from the valence-band top into the gap. With the Fermi level there, the N vacancy (3+) costs nothing. This is in the growth that favours p-type doping most, with chemical potentials, counted from the elements at 0 K, of −1.89 eV for Al and −1.03 eV for N, in equilibrium with N₂ gas at 1000 K and 1 bar.", "In that growth, with the Fermi level at the valence-band top, the formation energies, in the order in which the donors would pin it, are −1.15 eV for the N vacancy (3+), −0.41 eV for the N vacancy (2+, spin 1/2), 0.91 eV for the N vacancy (+), 5.63 eV for Al on N (5+, spin 1/2), 5.44 eV for Al on N (4+), 4.80 eV for interstitial Al (3+), 5.46 eV for interstitial N (3+), 7.87 eV for Al on N (3+, spin 1/2), 5.37 eV for interstitial N (2+, spin 1/2), 7.07 eV for N on Al (2+), 7.88 eV for interstitial Al (2+, spin 1/2), 10.90 eV for Al on N (2+), 5.56 eV for interstitial N (+), 7.79 eV for N on Al (+, spin 1/2) and 13.85 eV for Al on N (+, spin 1/2). Where a defect costs more at a greater charge, by these energies it never takes that charge with the Fermi level in the gap. Around the N vacancy (3+), its 6 nearest Al (at first 2.02 Å away) move about 0.2 Å outwards.", "n-type limit: 2.28 eV, counted from the conduction-band bottom into the gap. With the Fermi level there, the Al vacancy (3−) costs nothing. This is in the growth that favours n-type doping most, with chemical potentials, counted from the elements at 0 K, of 0.00 eV for Al and −2.92 eV for N, in equilibrium with elemental Al.", "In that growth, with the Fermi level at the conduction-band bottom, the formation energies, in the order in which the acceptors would pin it, are −6.83 eV for the Al vacancy (3−), −0.13 eV for N on Al (4−), 0.57 eV for N on Al (6−), 1.29 eV for N on Al (5−, spin 1/2), 1.05 eV for the N vacancy (4−, spin 1/2), 1.21 eV for N on Al (3−, spin 1/2), 1.67 eV for the N vacancy (3−), 2.16 eV for the N vacancy (2−, spin 1/2), 5.42 eV for interstitial N (3−), 5.00 eV for N on Al (2−, spin 1), 2.95 eV for the N vacancy (−), 6.23 eV for interstitial N (2−, spin 1/2), 8.97 eV for Al on N (2−), 4.78 eV for interstitial N (−), 9.05 eV for N on Al (−, spin 1/2) and 10.93 eV for Al on N (−, spin 1/2). Where a defect costs more at a greater charge, by these energies it never takes that charge with the Fermi level in the gap. Around the Al vacancy (3−), its 6 nearest N (at first 2.02 Å away) move about 0.1 Å outwards.", "HSE06 often falls short in a gap this wide. DD-RSH-CAM, a hybrid whose exact exchange follows the crystal's screening in r²SCAN, puts the band edges 6.8 eV apart, by our DFT code and without spin–orbit coupling. With its edges in place of HSE06's, the same defects would give a p-type limit of 0.80 eV and an n-type limit of 2.58 eV. In our tests on four oxides and nitrides, published n-type limits lay within about 0.2 eV of DD-RSH-CAM's, and three p-type ones between the two hybrids'.", "N on Al (4+), N on Al (3+) and Al on N (6+) are left out, since each doesn't hold that charge here, and takes electrons from the valence band or from distant atoms. Al on N (4−) and Al on N (3−) are left out, since each doesn't hold that charge here, and gives electrons to the conduction band or to distant atoms. Whether a defect holds a charge was tested only in PBEsol or r²SCAN, so a state that is left out might be held with the Fermi level between r²SCAN's band edge and HSE06's. The p-type limit lies beyond r²SCAN's own band edge, so such a state could pin the Fermi level sooner.", "The remaining notes are on the crystal's structure and ground state.", "The crystal lies 169 meV per atom above another structure of this formula, a measured one (COD 9008860) in space group P6_3mc."]}, "run_times": {"this_property": ["Our DFT code, r²SCAN single point (2 atoms, 8×8×8 k-mesh): 4 s on 4 vCPUs (Intel Xeon).", "Our DFT code, HSE06 single point with band energies (2 atoms, 7×7×7 k-mesh, bands at 1 k-point): 4 s on 16 vCPUs (AMD EPYC).", "Our DFT code, r²SCAN single point with band energies (2 atoms, 10×10×10 k-mesh, bands at 4 k-points): 2 s on 4 vCPUs (AMD EPYC).", "Our DFT code, r²SCAN DFPT Γ-point phonons, permittivity and Born charges with their ground state (2 atoms, 8×8×8 k-mesh, further k-points of its own for the field's response): 5 s on 4 vCPUs (AMD EPYC).", "pydefect, finite-size charge corrections, 94 runs: 1 to 3 s each on 4 vCPUs, summing to 3.9 min.", "Our DFT code, r²SCAN DFPT permittivity and Born charges with their ground state (2 atoms, 8×8×8 k-mesh, further k-points of its own for the field's response): 5 s on 4 vCPUs (AMD EPYC).", "Our DFT code, RPA@r²SCAN dielectric matrix at one q-point with its ground state (2 atoms, 3×3×3 k-mesh, 148 empty bands, 150 eV screening cutoff): 1 s on 4 vCPUs (AMD EPYC).", "Our DFT code, DD-RSH-CAM single point (2 atoms, 7×7×7 k-mesh): 4 s on 16 vCPUs (AMD EPYC).", "Our DFT code, DD-RSH-CAM's screened stand-in single point with band energies (2 atoms, 7×7×7 k-mesh, bands at 1 k-point): 5 s on 16 vCPUs (AMD EPYC).", "Its runs, timed or not, include those on the perfect crystal, and any on an element, but not those behind its hull of competing phases."]}}